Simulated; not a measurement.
{"material": "amorphous SiO₂/largely crystalline HfO₂ with an oxide layer of 75% La and 25% Hg", "family": "dipole layers between amorphous silica and largely crystalline hafnia", "design": {"dopant": "La", "codopant": "Hg", "share": 25}, "added_cations_1e14_per_cm2": {"Hg": 1.81, "La": 5.44}, "method": "Learned potentials made this structure. NEP89 quenched the two films, and PET-MAD relaxed them, and then, with every mass set to 25 u, melted the middle of the stack at 5000 K, held it at 3200 K for 4.5 ps, cooled it to 1400 K in 9 ps and then to 100 K, and relaxed it. r²SCAN at 500 eV (PAW, Γ point, dipole correction) then relaxed it for up to 12 steps, towards 0.12 eV/Å. Atoms tagged 0 stayed where the potentials put them, and those tagged 2 moved as one body. The undoped stacks' and crystalline oxides' values were calculated beforehand in the DFT code, with the same PAW files. A threshold shift is the vacuum step of a blank, which is the same stack with a layer of HfO₂, less this stack's.", "check_against_measurements": "This method missed its check: for six elements, differences between mean shifts were 0.32 V off, where 0.25 was allowed and predicting no change gives 0.44. That supports a large change's direction, and not its size. The other quantities are unchecked. No measured shift was compared for Hg.", "limits": "There is no silicon channel, gate metal or fixed charge, and the layer was put at the interface by hand. The potentials have no explicit long-range electrostatics. PET-MAD's energies favour large dipoles more than r²SCAN's do, so it probably exaggerates differences between layers. The slab's free faces can set its gap. The melt's height is fixed by an assumed volume for each oxide, which the added thickness mostly repeats.", "note": "This is one small glass. Its step scatters from glass to glass by 0.6 to 1.2 V, depending on the layer, so only the mean of many is a prediction. A state's shares are as the DFT code divides it among the atoms, and another division would give other shares.", "zero_of_the_shifts": "The blank only adds HfO₂ to HfO₂, which should shift nothing, yet its vacuum step lies 0.26 ± 0.05 V from that of the stack with no layer, for an unknown cause. So the zero of these shifts is unsure by about that much, and those from the blank were mostly more negative than the measured ones.", "threshold_shift_of_all_cells_V": {"mean": -0.756, "standard_error": 0.068, "cells": 102, "mean_from_the_stack_with_no_layer": -0.483}, "r2SCAN": {"vacuum_step_hafnia_less_silica_eV": -0.919, "slab_gap_eV": 2.172, "highest_filled_state_shares": {"O": 0.95, "Si": 0.0, "Hf": 0.04, "La": 0.0, "Hg": 0.0}, "lowest_empty_state_shares": {"O": 0.46, "Si": 0.05, "Hf": 0.01, "La": 0.03, "Hg": 0.45}, "threshold_shift_V": -0.108, "largest_force_left_eV_per_angstrom": 1.875, "dopants": {"Hg": {"effective_coordination_number": 3.15, "oxygen_bond_angstrom": 2.215, "share_of_its_oxygens_on_Si": 0.83, "share_of_its_oxygens_on_Hf": 0.33}, "La": {"effective_coordination_number": 5.22, "oxygen_bond_angstrom": 2.422, "share_of_its_oxygens_on_Si": 0.48, "share_of_its_oxygens_on_Hf": 0.59}}, "Si_O_Si_bridges": 40, "oxygens_on_one_Si": 16, "O_O_bonds": 0}, "structure_from_the_learned_potentials": {"cell_angstrom": [10.5, 10.5, 29.0], "elements": "O Si O Si O O O O O O Si O Si O O O O Si O Si O O O Si O O Si O O O O Si Si Si O O Si O Si O O O O O O O Si Si Si O Si O Si Si O Si O O O O Si O Si Si O O O O O O Si O O Hf O O O O O O O Hf O O Hf O O Hf Hf Hf Hf O O O O O Hf O O O O O Hf O Hf Hf Hf O Hf O Hf Hf O O O Hf O Hf Hf O O O O Hf O O O O O O Hf O O Hf O O Hf O O Hf Hf O O O La O La O O La O O O La O La O O Hg O O Hg La", "tags": "1000110001011011010110111001100111110001110011100010011110000100000001001121121222111222111222112121122121211221121121122122122221122211211222111111111111111111111", "positions_angstrom": [[1.551, 3.649, 9.678], [8.499, 0.38, 6.284], [6.005, 5.307, 7.877], [9.253, 5.872, 6.819], [6.624, 2.055, 12.026], [6.874, 3.571, 9.827], [2.183, 1.842, 8.065], [8.112, 10.235, 7.728], [0.698, 2.908, 6.145], [6.29, 9.036, 9.285], [9.8, 2.844, 6.992], [9.841, 5.965, 10.739], [1.047, 2.127, 9.202], [5.594, 0.103, 7.258], [8.431, 0.578, 13.528], [8.865, 1.899, 10.784], [1.512, 9.627, 7.734], [6.347, 7.984, 10.514], [10.091, 1.973, 8.328], [9.059, 7.092, 9.759], [4.271, 4.089, 9.476], [7.318, 10.379, 5.272], [6.654, 1.034, 9.555], [2.905, 4.282, 10.329], [6.578, 8.601, 12.012], [7.854, 5.862, 5.987], [1.434, 7.113, 5.97], [7.039, 2.724, 14.563], [2.753, 8.379, 9.678], [1.994, 0.681, 5.705], [9.397, 4.352, 7.358], [1.735, 8.321, 13.173], [7.069, 1.448, 13.487], [2.419, 4.097, 13.18], [0.642, 7.325, 12.536], [4.937, 7.17, 10.559], [5.011, 2.874, 6.07], [5.503, 6.865, 5.769], [4.252, 7.87, 5.777], [7.487, 6.869, 10.202], [3.053, 8.178, 12.129], [1.095, 1.092, 10.398], [9.069, 6.907, 8.083], [4.816, 9.271, 5.061], [9.517, 8.56, 10.171], [2.679, 5.893, 10.58], [2.157, 0.05, 16.51], [2.5, 8.381, 8.126], [2.096, 2.129, 6.461], [8.59, 2.023, 6.262], [3.359, 7.35, 10.763], [5.71, 4.23, 5.488], [5.738, 3.947, 8.753], [10.432, 5.904, 12.269], [1.324, 9.211, 16.322], [7.329, 2.154, 10.549], [1.992, 2.842, 14.159], [1.685, 7.072, 7.59], [0.053, 6.23, 5.852], [9.991, 10.393, 5.978], [1.025, 9.971, 6.204], [3.146, 3.6, 11.799], [6.66, 10.376, 8.44], [6.28, 5.552, 6.276], [3.852, 8.416, 7.244], [5.303, 1.534, 5.188], [3.381, 3.003, 6.035], [5.571, 2.79, 7.614], [1.128, 8.597, 5.375], [5.695, 0.752, 14.037], [5.718, 0.02, 5.635], [2.946, 6.941, 5.284], [7.976, 2.273, 17.884], [6.888, 7.783, 16.565], [6.252, 9.264, 22.119], [4.144, 5.246, 20.235], [9.628, 10.052, 17.945], [6.25, 4.017, 22.12], [9.657, 3.648, 15.857], [8.003, 3.691, 23.931], [8.002, 8.942, 23.932], [4.5, 5.131, 22.414], [0.789, 7.747, 19.744], [1.024, 10.432, 20.34], [9.845, 6.103, 19.701], [9.751, 9.265, 22.115], [1.009, 1.249, 23.879], [8.001, 10.38, 22.406], [9.674, 5.869, 15.841], [1.112, 3.264, 15.902], [7.637, 3.511, 16.264], [9.754, 1.29, 21.924], [4.503, 1.249, 23.878], [2.748, 4.018, 22.121], [7.453, 9.837, 16.364], [8.233, 10.445, 20.187], [4.502, 10.379, 22.406], [5.748, 0.86, 18.284], [0.999, 3.689, 23.939], [4.778, 8.493, 16.722], [9.277, 5.792, 13.45], [6.251, 6.541, 21.929], [2.751, 7.795, 23.51], [7.938, 5.305, 20.254], [2.75, 2.542, 23.506], [2.657, 4.134, 19.018], [9.752, 2.544, 23.507], [1.055, 1.27, 16.316], [7.687, 0.254, 18.173], [0.997, 8.942, 23.933], [1.001, 5.129, 22.413], [9.93, 9.361, 19.729], [8.939, 7.748, 15.793], [2.754, 1.295, 21.918], [5.725, 3.526, 16.981], [2.749, 6.992, 19.92], [4.497, 3.689, 23.934], [6.611, 7.126, 19.769], [2.565, 1.158, 19.803], [9.754, 4.014, 22.12], [7.994, 1.252, 23.876], [9.884, 5.741, 17.812], [1.007, 6.501, 23.882], [1.0, 10.381, 22.405], [6.667, 8.875, 18.61], [2.756, 6.545, 21.926], [2.75, 9.269, 22.124], [9.751, 6.541, 21.929], [8.003, 6.501, 23.884], [8.616, 7.738, 19.75], [4.74, 9.63, 18.485], [6.249, 1.291, 21.92], [4.502, 8.938, 23.932], [6.252, 7.793, 23.511], [2.771, 3.67, 16.975], [3.556, 4.794, 14.11], [9.752, 7.797, 23.508], [2.669, 6.093, 18.185], [6.42, 6.383, 18.027], [6.249, 2.544, 23.504], [8.003, 5.131, 22.411], [4.501, 6.498, 23.888], [4.219, 10.473, 20.297], [1.195, 5.235, 20.267], [6.121, 3.085, 19.326], [0.93, 9.708, 13.287], [4.489, 2.507, 15.312], [2.588, 7.887, 14.473], [1.026, 4.767, 12.628], [9.783, 9.929, 15.478], [1.39, 2.653, 19.217], [1.121, 5.36, 15.54], [4.514, 7.92, 19.704], [9.908, 10.461, 11.403], [2.84, 0.067, 18.039], [4.687, 9.233, 14.183], [3.956, 2.676, 19.514], [3.433, 0.38, 15.541], [7.629, 7.081, 13.165], [6.072, 7.485, 14.761], [7.685, 5.45, 15.939], [3.774, 0.62, 11.243], [3.281, 6.302, 15.961]]}, "structure_after_r2SCAN": {"cell_angstrom": [10.5, 10.5, 29.0], "elements": "O Si O Si O O O O O O Si O Si O O O O Si O Si O O O Si O O Si O O O O Si Si Si O O Si O Si O O O O O O O Si Si Si O Si O Si Si O Si O O O O Si O Si Si O O O O O O Si O O Hf O O O O O O O Hf O O Hf O O Hf Hf Hf Hf O O O O O Hf O O O O O Hf O Hf Hf Hf O Hf O Hf Hf O O O Hf O Hf Hf O O O O Hf O O O O O O Hf O O Hf O O Hf O O Hf Hf O O O La O La O O La O O O La O La O O Hg O O Hg La", "tags": "1000110001011011010110111001100111110001110011100010011110000100000001001121121222111222111222112121122121211221121121122122122221122211211222111111111111111111111", "positions_angstrom": [[1.474, 3.649, 9.583], [8.499, 0.38, 6.284], [6.005, 5.307, 7.877], [9.253, 5.872, 6.819], [6.467, 2.359, 11.894], [6.962, 3.622, 9.733], [2.183, 1.842, 8.065], [8.112, 10.235, 7.728], [0.698, 2.908, 6.145], [6.256, 9.038, 9.264], [9.8, 2.844, 6.992], [9.796, 5.974, 10.584], [1.037, 2.128, 9.166], [5.594, 0.103, 7.258], [7.579, 0.234, 13.216], [8.831, 1.943, 10.819], [1.512, 9.627, 7.734], [6.226, 7.887, 10.399], [10.091, 1.973, 8.328], [8.982, 7.108, 9.701], [4.272, 4.008, 9.496], [7.318, 10.379, 5.272], [6.675, 1.022, 9.58], [2.843, 4.233, 10.215], [6.233, 8.382, 11.95], [7.854, 5.862, 5.987], [1.434, 7.113, 5.97], [6.224, 2.075, 14.62], [2.7, 8.409, 9.69], [1.994, 0.681, 5.705], [9.397, 4.352, 7.358], [1.644, 8.199, 12.934], [6.323, 1.26, 13.156], [2.086, 3.92, 13.02], [0.293, 7.4, 12.498], [4.867, 6.997, 10.22], [5.011, 2.874, 6.07], [5.503, 6.865, 5.769], [4.252, 7.87, 5.777], [7.428, 6.836, 10.131], [3.064, 7.9, 12.049], [1.187, 1.112, 10.422], [9.069, 6.907, 8.083], [4.816, 9.271, 5.061], [9.378, 8.597, 10.137], [2.583, 5.821, 10.425], [1.316, -0.309, 15.988], [2.5, 8.381, 8.126], [2.096, 2.129, 6.461], [8.59, 2.023, 6.262], [3.339, 7.223, 10.605], [5.71, 4.23, 5.488], [5.738, 3.947, 8.753], [10.226, 5.904, 12.149], [0.441, 8.901, 15.618], [7.307, 2.225, 10.5], [1.401, 2.574, 13.698], [1.685, 7.072, 7.59], [0.053, 6.23, 5.852], [9.991, 10.393, 5.978], [1.025, 9.971, 6.204], [2.948, 3.494, 11.67], [6.66, 10.376, 8.44], [6.28, 5.552, 6.276], [3.852, 8.416, 7.244], [5.303, 1.534, 5.188], [3.381, 3.003, 6.035], [5.571, 2.79, 7.614], [1.128, 8.597, 5.375], [4.7, 0.709, 13.063], [5.718, 0.02, 5.635], [2.946, 6.941, 5.284], [7.123, 1.788, 17.544], [6.224, 7.161, 16.242], [5.243, 8.907, 21.663], [3.207, 4.871, 19.827], [8.615, 9.618, 17.509], [5.241, 3.661, 21.664], [8.923, 3.306, 15.427], [6.994, 3.334, 23.475], [6.993, 8.586, 23.476], [3.491, 4.775, 21.958], [-0.24, 7.361, 19.276], [0.026, 10.041, 19.869], [8.838, 5.683, 19.301], [8.742, 8.909, 21.66], [-0.0, 0.892, 23.423], [6.992, 10.024, 21.95], [9.034, 5.502, 15.474], [0.401, 2.949, 15.423], [6.947, 3.207, 16.107], [8.745, 0.934, 21.469], [3.494, 0.892, 23.422], [1.739, 3.662, 21.665], [6.447, 9.338, 15.839], [7.202, 10.066, 19.727], [3.493, 10.022, 21.951], [4.736, 0.453, 17.559], [-0.01, 3.332, 23.483], [3.995, 8.0, 16.36], [8.978, 5.634, 13.181], [5.242, 6.185, 21.473], [1.742, 7.438, 23.054], [6.913, 4.884, 19.805], [1.741, 2.186, 23.05], [1.752, 3.741, 18.673], [8.742, 2.188, 23.051], [0.246, 0.927, 15.773], [6.675, -0.182, 17.756], [-0.012, 8.586, 23.477], [-0.008, 4.773, 21.957], [8.919, 8.96, 19.341], [8.233, 7.374, 15.485], [1.744, 0.939, 21.462], [5.055, 3.33, 16.853], [1.694, 6.64, 19.493], [3.488, 3.332, 23.478], [5.561, 6.728, 19.363], [1.6, 0.742, 19.348], [8.745, 3.658, 21.664], [6.985, 0.896, 23.42], [9.017, 5.255, 17.438], [-0.002, 6.145, 23.426], [-0.009, 10.025, 21.949], [5.696, 8.485, 18.227], [1.747, 6.188, 21.47], [1.74, 8.913, 21.668], [8.742, 6.184, 21.473], [6.994, 6.144, 23.428], [7.608, 7.312, 19.227], [3.762, 9.21, 18.034], [5.24, 0.935, 21.464], [3.493, 8.582, 23.476], [5.243, 7.436, 23.055], [1.974, 3.232, 16.644], [3.189, 4.384, 14.093], [8.742, 7.441, 23.052], [1.726, 5.685, 17.79], [5.389, 5.938, 17.634], [5.24, 2.187, 23.048], [6.994, 4.774, 21.955], [3.492, 6.142, 23.432], [3.303, 10.103, 19.818], [0.23, 4.879, 19.831], [5.257, 2.64, 19.123], [1.29, 9.812, 12.643], [3.794, 2.11, 15.447], [2.298, 7.723, 14.31], [0.892, 4.825, 12.417], [8.812, 9.607, 15.182], [0.471, 2.263, 18.81], [0.473, 4.997, 15.202], [3.49, 7.524, 19.244], [9.735, 10.462, 11.29], [1.836, -0.416, 17.575], [4.423, 8.974, 14.14], [3.047, 2.256, 19.095], [2.713, -0.004, 15.205], [7.072, 6.64, 13.014], [5.398, 6.932, 14.465], [6.992, 5.152, 15.626], [2.788, 0.728, 11.977], [2.777, 5.977, 15.78]]}, "run_times": ["melt and quench of 2 cells with the learned potential PET-MAD, 64 runs (163 atoms): 2,840 to 6,545 s each on 4 vCPUs (AMD EPYC, Intel Xeon).", "r²SCAN relaxation, 112 runs (163 atoms): 130 to 1,193 s each on 16 vCPUs (AMD EPYC, Intel Xeon).", "HSE06 single point, 4 runs (163 atoms): 837 to 1,008 s each on 16 vCPUs (Intel Xeon)."]}